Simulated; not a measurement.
{"formula": "Rb3KMg2H8", "space_group": "P-3m1", "property": "refractive index and optical absorption", "method": {"name": "r²SCAN by independent particles, moved to HSE06's gap, without excitons, local fields, phonons or spin–orbit coupling", "program": "dft", "known_error": "In our tests on 54 crystals with direct gaps over 1.2 eV, it missed the refractive index measured below the gap by 3% on average, while Abbe numbers were about a quarter too high, and absorption near the edge was often only half the measured."}, "notes": ["Coordinates of k are in the reciprocal axes of the conventional cell.", "The remaining notes are on the crystal's structure and ground state.", "The gap in r²SCAN is typically 20 to 30% too narrow, by our tests."], "values": {"refractive_index_at_long_wavelengths": 1.6, "electronic_permittivity": 2.57, "refractive_index_at_589_nm": 1.64, "birefringence_at_long_wavelengths": 0.004, "birefringence_at_589_nm": 0.004, "abbe_number": 23, "onset_of_direct_absorption_at_1_per_μm_eV": 5.18, "onset_above_band_gap_eV": 0.24, "onset_of_direct_absorption_at_10_per_μm_eV": 5.44, "direct_absorption_at_589_nm_per_μm": 0, "efficiency_of_an_ideal_solar_cell_0.5_μm_thick_by_direct_absorption_percent": 0.0}, "structure": {"cell": {"a": 6.377, "c": 8.082}, "sites": [["Rb", "1a", 0, 0, 0], ["Rb", "2d", "1/3", "2/3", 0.3467], ["K", "1b", 0, 0, 0.5], ["Mg", "2d", "1/3", "2/3", 0.7958], ["H", "2d", "1/3", "2/3", 0.0186], ["H", "6i", 0.181, 0.819, 0.6995]], "relaxed_in": "r²SCAN", "starting_structure": "a calculated one from the Alexandria database"}, "ground_state": {"method": "r²SCAN", "program": "dft", "energy_above_hull_meV_per_atom": 42, "magnetic_order": "none"}, "notes_on_the_results": {"notes": ["Every transition is moved up by 0.57 eV, which makes the least direct gap 5.18 eV, as in HSE06. The band gap in HSE06 is 4.94 eV, and without phonons nothing is absorbed between the two.", "The transition across r²SCAN's least direct gap, at a point near k = (0.43, 0.05, 0), is weak: its Kane energy 2|p|²/m is 0.33 eV, as a mean over polarisations (0.36 across c and 0.26 along c). The first transition at that point whose mean Kane energy is 1 eV or more lies 0.11 eV higher.", "Up to 12 eV, the mean ε₂, smoothed by 0.1 eV, has peaks of 4.2 at 6.0 eV, 3.6 at 7.2 eV and 3.5 at 7.9 eV.", "The onsets share the error of HSE06's gap. In our tests on crystals other than halides to which it gave 4 to 6 eV, HSE06 missed 14 measured band gaps by 0.4 eV on average, nearly always too narrow, and 28 edges of absorption by as much, either way."]}, "run_times": {"this_property": ["HSE06 single point with band energies (14 atoms, 18 k-points, bands at 3 k-points): 10 s on 16 vCPUs (Intel Xeon).", "r²SCAN single point with independent-particle optics (14 atoms, 72 k-points, 87 bands, k·p interpolation between the k-points): 53 s on 4 vCPUs (Intel Xeon).", "r²SCAN single point with independent-particle optics (14 atoms, 72 k-points, 1 k-point for the optics, 33 empty bands): 17 s on 4 vCPUs (Intel Xeon).", "Together these used 7.3 vCPU-minutes."]}}